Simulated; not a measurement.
{"formula": "CH3I", "space_group": "Pnma", "property": "refractive index and optical absorption", "method": {"name": "r²SCAN+rVV10 by independent particles, moved to HSE06's gap, without excitons, local fields, phonons or spin–orbit coupling", "program": "dft", "known_error": "In our tests on three crystals of molecules or rare-gas atoms the refractive index was 6 to 9% too high, partly because their relaxed cells are denser than the measured ones."}, "notes": ["Local fields, which are strong in a molecule or a molecular ion, would lower the index most along its bonds, and can halve the birefringence. If p, d or f levels of I form a band edge, spin–orbit coupling mixes them, which can brighten a weak or forbidden transition, though not one that parity forbids, and can shrink the spread between polarisations.", "The onsets rest on HSE06's gap, which is too narrow in such crystals, and leave out excitons, which lower a real edge and so take back much of that error, or reverse it. In our two tests, that gap lay 0.3 and 0.4 eV above the measured edge of absorption.", "Coordinates of k are in the reciprocal axes of the conventional cell.", "The remaining notes are on the crystal's structure and ground state.", "In a crystal of molecules, the gap in r²SCAN+rVV10 was typically 35 to 45% narrower than by G₀W₀ in our tests.", "With spin–orbit coupling a gap in r²SCAN+rVV10 is usually too narrow, so it needn't be nearer the real one than the gap without."], "caution": "Some of these results are doubtful; see the notes after them.", "values": {"refractive_index_at_long_wavelengths": 1.82, "electronic_permittivity": 3.3, "refractive_index_at_589_nm": 1.86, "refractive_index_at_589_nm_by_polarisation": {"along a": 1.81, "along b": 1.72, "along c": 2.03}, "birefringence_at_long_wavelengths": 0.275, "birefringence_at_589_nm": 0.305, "abbe_number": 27, "onset_of_direct_absorption_at_1_per_μm_eV": 4.73, "onset_above_band_gap_eV": 0.28, "onset_of_direct_absorption_at_10_per_μm_eV": 5.12, "direct_absorption_at_589_nm_per_μm": 0, "efficiency_of_an_ideal_solar_cell_0.5_μm_thick_by_direct_absorption_percent": 0.0}, "structure": {"cell": {"a": 4.478, "b": 6.838, "c": 9.814}, "sites": [["C", "4c", 0.1415, 0.25, 0.1076], ["H", "4c", 0.4008, 0.25, 0.4058], ["H", "8d", 0.2192, 0.1178, 0.1577], ["I", "4c", 0.3333, 0.25, 0.907]], "relaxed_in": "r²SCAN+rVV10", "starting_structure": "a calculated one from the Materials Project"}, "ground_state": {"method": "r²SCAN+rVV10", "program": "dft", "energy_above_hull_meV_per_atom": 83, "magnetic_order": "none"}, "notes_on_the_results": {"notes": ["Every transition is moved up by 0.78 eV, which makes the least direct gap 4.52 eV, as in HSE06. The band gap in HSE06 is 4.45 eV, and without phonons nothing is absorbed between the two.", "The transition across r²SCAN+rVV10's least direct gap, at a point near k = (0.1, 0, 0), is forbidden or nearly so: its Kane energy 2|p|²/m is under 0.01 eV. The first transition at that point whose mean Kane energy is 1 eV or more lies 1.52 eV higher.", "Some polarisation reaches 1 per μm at 4.71 eV, and at 4.99 eV all of them do, a spread of 0.28 eV. By axis, it is first reached at 4.71 eV along a, 4.99 eV along b and 4.76 eV along c.", "Up to 12 eV, the mean ε₂, smoothed by 0.1 eV, has peaks of 5.1 at 6.0 eV and 7.2 at 8.5 eV.", "Spin–orbit coupling, which is left out, narrows the least direct gap by 0.17 eV, and may move the onsets by as much."]}, "run_times": {"this_property": ["HSE06 single point with band energies (20 atoms, 30 k-points, bands at 7 k-points): 15 s on 16 vCPUs (Intel Xeon).", "r²SCAN+rVV10 single point with independent-particle optics (20 atoms, 60 k-points, 30-point k-mesh for the optics, 111 bands, k·p interpolation between the k-points): 46 s on 4 vCPUs (Intel Xeon).", "r²SCAN+rVV10 single point with independent-particle optics (20 atoms, 60 k-points, 1 k-point for the optics, 36 empty bands): 26 s on 4 vCPUs (Intel Xeon).", "Together these used 8.8 vCPU-minutes."]}}